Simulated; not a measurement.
{"formula": "Li2PbGeS4", "space_group": "I-42m", "property": "orbital make-up of the electronic states", "method": {"name": "r²SCAN, with Löwdin's projections of the states", "program": "our DFT code", "known_error": "In our tests on 61 crystals, our DFT code and VASP agreed within 0.05 eV on a centre and 1 point on a share nine times in ten, but another choice of orbitals often changes a share by 10 to 60% of itself, and typically moves a centre by 0.1 eV, or by 0.3 for an early metal's d and 0.7 for a metal's p."}, "notes": ["Our DFT code projects the states on free atoms' orbitals, made orthogonal by Löwdin's method, and our own script averages over energy, so counts and shares are approximate.", "A shell's centre is the mean energy of the middle 80% of its filled states, over all its element's atoms, and its marks are the means around their 10% and 90% points. Its count includes its share of the bonds, so a formally empty shell has one too.", "Energies are from the valence-band top, and states are counted down to −17 eV. A shell may have gaps between its marks, so its centre is a mean and needn't be a level. Weight in a distant band can pull a mark far out, and the centre too.", "The shares of the highest filled and the lowest empty state are means over any states that are degenerate with them. Those within 0.3 eV can differ, since a flatter band nearby can outweigh that state.", "The rest of the states lies in shells that aren't named, such as most elements' outer s, or in no orbital, as between the atoms. Most metals' empty p shells aren't projected on, so their neighbours' counts and shares take in part of that weight.", "These states are calculated without spin–orbit coupling, which would split Pb 6p.", "The remaining notes are on the crystal's structure and ground state.", "The gap in r²SCAN is typically 20 to 30% too narrow, by our tests.", "With spin–orbit coupling a gap in r²SCAN is usually too narrow, so it needn't be nearer the real one than the gap without."], "values": {"filled_shells": {"Pb 6s": {"electrons_per_atom": 1.9, "centre_eV": -6.83, "lower_mark_eV": -8.2, "upper_mark_eV": -1.6}, "Pb 6p": {"electrons_per_atom": 1.4, "centre_eV": null, "lower_mark_eV": null, "upper_mark_eV": -1.1}, "Ge 4s": {"electrons_per_atom": 1.2, "centre_eV": -9.77, "lower_mark_eV": -13.7, "upper_mark_eV": -6.3}, "Ge 4p": {"electrons_per_atom": 2.2, "centre_eV": null, "lower_mark_eV": null, "upper_mark_eV": -2.4}, "S 3p": {"electrons_per_atom": 4.8, "centre_eV": -1.92, "lower_mark_eV": -4.7, "upper_mark_eV": -0.6}}, "shares_within_0.3_eV_of_the_valence_band_top_percent": {"S 3p": 90, "Pb 6s": 7, "Pb 6p": 1, "the rest": 2}, "shares_within_0.3_eV_of_the_conduction_band_bottom_percent": {"Pb 6p": 57, "S 3p": 15, "Ge 4s": 8, "Ge 4p": 4, "the rest": 16}, "shares_of_the_highest_filled_state_percent": {"S 3p": 91, "Pb 6s": 8, "the rest": 1}, "shares_of_the_lowest_empty_state_percent": {"Pb 6p": 48, "S 3p": 18, "Ge 4s": 12, "Ge 4p": 5, "the rest": 18}}, "structure": {"cell": {"a": 6.523, "c": 7.872}, "sites": [["Li", "4d", 0, 0.5, 0.25], ["Pb", "2a", 0, 0, 0], ["Ge", "2b", 0, 0, 0.5], ["S", "8i", 0.197, 0.197, 0.3388]], "relaxed_in": "r²SCAN", "starting_structure": "a measured one from the Crystallography Open Database"}, "ground_state": {"method": "r²SCAN", "program": "our DFT code", "energy_above_hull_meV_per_atom": 0, "magnetic_order": "none"}, "notes_on_the_results": {"notes": ["Part of Pb 6p lies far down, among the s bands, which pull its lower mark down to −11.1 eV, and can pull its centre too, which comes out at −3.30 eV, so neither is given as a value.", "Part of Ge 4p lies far down, among the s bands, which pull its lower mark down to −12.1 eV, and can pull its centre too, which comes out at −6.11 eV, so neither is given as a value."]}, "run_times": {"this_property": ["Our DFT code, r²SCAN single point with density of states (8 atoms, 6×6×6 k-mesh, 12×12×12 k-mesh for the density of states): 13 s on 16 vCPUs (AMD EPYC)."]}}